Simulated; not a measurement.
{"formula": "CaHg2CdF8", "space_group": "I-4m2", "property": "band gap", "method": {"name": "HSE06, without phonons or spin–orbit coupling, but for the values that name the coupling", "program": "dft"}, "notes": ["The change that spin–orbit coupling makes to the gap is from HSE06 made self-consistent with it."], "structure": {"cell": {"a": 5.488, "c": 10.953}, "sites": [["Ca", "2a", 0, 0, 0], ["Hg", "2b", 0, 0, 0.5], ["Hg", "2c", 0, 0.5, 0.25], ["Cd", "2d", 0, 0.5, 0.75], ["F", "16j", 0.2424, 0.2507, 0.8747]], "relaxed_in": "r²SCAN", "starting_structure": "a calculated one from the Alexandria database"}, "values": {"band_gap_eV": 4.07, "gap_type": "direct", "valence_top_at": "Γ", "conduction_bottom_at": "Γ", "least_direct_gap_eV": 4.07, "band_gap_with_spin_orbit_eV": 3.92, "least_direct_gap_with_spin_orbit_eV": 3.92}, "ground_state": {"method": "r²SCAN", "program": "dft", "energy_above_hull_meV_per_atom": 2, "band_gap_eV": 2.69, "band_gap_with_spin_orbit_eV": 2.53, "magnetic_order": "none"}, "notes_on_the_results": {"on_the_method": {"known_error": "In our tests on ten ionic halides to which it gave 4 to 6 eV, HSE06 was 1.1 to 2.6 eV narrower than the measured band gap."}}, "run_times": {"this_property": ["HSE06 single point with band energies (12 atoms, 75 k-points, bands at 5 k-points): 62 s on 16 vCPUs (Intel Xeon).", "HSE06 single point (12 atoms, 3×3×3 k-mesh): 12 s on 16 vCPUs (Intel Xeon).", "HSE06+SOC single point (12 atoms, 3×3×3 k-mesh): 41 s on 16 vCPUs (AMD EPYC).", "Together these used 31 vCPU-minutes."]}}